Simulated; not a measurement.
{"formula": "CrP3O9", "space_group": "P-6c2", "property": "altermagnetism and spin splitting", "method": {"name": "r²SCAN+U (U = 1 eV on Cr)", "program": "dft", "known_error": "Its classing of a given order agreed with a second analysis for all 137 antiferromagnets in our tests, so it is as sure as the calculated order and structure."}, "notes": ["The remaining notes are on the crystal's structure and ground state.", "In our tests on oxides, the gap in r²SCAN with a U missed measured ones by 0.5 eV on average, and was about as often too wide as too narrow.", "r²SCAN+U can choose the wrong magnetic order, or give one to a crystal that really has none."], "caution": "Some of these results are doubtful; see the notes after them.", "values": {"is_altermagnet": false, "largest_spin_moment_within_a_sphere_μB": 2.43, "best_other_order_less_best_altermagnet_meV_per_magnetic_atom": -0.3}, "structure": {"cell": {"a": 6.527, "c": 9.551}, "sites": [["Cr", "2a", 0, 0, 0], ["P", "6k", 0.1097, 0.3793, 0.25], ["O", "6k", 0.0902, 0.6118, 0.25], ["O", "12l", 0.0046, 0.2512, 0.1168]], "relaxed_in": "r²SCAN+U (U = 1 eV on Cr)", "starting_structure": "a calculated one from the Materials Project"}, "ground_state": {"method": "r²SCAN+U", "program": "dft", "energy_above_hull_meV_per_atom": 19, "magnetic_order": "antiferromagnetic"}, "notes_on_the_results": {"notes": ["In the calculated order, spins are opposed in all of the Cr–Cr pairs at 4.78 Å and in 2/3 at 6.53 Å. The real crystal's pattern can be another.", "It isn't an altermagnet, since a translation takes one spin's atoms to the other's, which makes the two spins' bands the same at every k-point. Of the orders that were searched, the best altermagnet lies within 0.5 meV per Cr of it, which is too close to rank. That compares the best order of each sort on the structure and k-points of the search's rougher runs, and so leaves out what each gains by relaxing.", "The remaining notes are on the crystal's structure and ground state.", "The crystal lies 19 meV per atom above another structure of this formula, a measured one (COD 2106239) in space group P2_1/c."]}}